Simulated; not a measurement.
{"material": "amorphous Si₀.₈Al₀.₂O₁.₉ on monolayer WS₂", "family": "amorphous insulators on monolayer channels", "design": {"channel": "WS2", "host": "Si", "guest": "Al", "share": 0.2, "nitrogen": 0}, "what": "one cell of amorphous Si₀.₈Al₀.₂O₁.₉", "formula": "Al8O76Si32", "method": "Quenched from the melt with the learned potential PET-MAD, which also gave the vibrations, and relaxed with its cell in r²SCAN (our DFT code). The gap with vibrations is from one snapshot, so its difference from the gap at rest is noisy. A gap is at Γ. It passes over one filled level for every 20 anions, and up to as many empty ones that are spread over fewer than ten atoms. The optical permittivity is from r²SCAN in VASP.", "check_against_measurements": {"summary": "This method failed its check, against 20 barriers for holes by photoemission on MoS₂ and WS₂ of one or more layers. A change of insulator was 1.31 eV off (root mean square), where 0.5 was allowed and predicting no change gives 1.28. The values were 1.0 eV off, and the worst, one each of TiO₂ and ZnO, 2.5 eV. Three changes of channel on silica were 0.95 eV off, against 0.57. Six conduction edges by internal photoemission were from 0.4 eV too low to 1.4 eV too high. These figures are from before hydrogen was tethered to the anions in the melt. The channel's gap, which the barrier for electrons subtracts, is unchecked, as are the density, the permittivity and the bonds.", "properties": {}}, "caveats": ["By our own rule, a cell is partly crystallised if its cations' strongest Bragg peak is over half a perfect crystal's. Glassy ones have 0.15 to 0.4 of it, and some lie between.", "The hybrid's gaps of these glasses can miss those of real films by about 2 eV either way. Silica's is 9.9 eV against a measured 8.9 (Afanas'ev and Stesmans, 2000)."], "quench_ps": 13.8, "partly_crystallised": false, "density_g_cm3": 2.239, "optical_permittivity_zz": 2.146, "gap_ev": {"r2scan": 5.247, "hse06": 6.371, "dielectric_dependent_pbe0": 9.376, "dielectric_dependent_pbe0_with_vibrations": 8.981}, "cations": {"Al": {"anions_around": 4.0, "median_bond_angstrom": 1.745}, "Si": {"anions_around": 4.0, "median_bond_angstrom": 1.62}}, "largest_force_left_ev_angstrom": 0.037, "structure_from_learned_potential": {"lattice_angstrom": [[12.028, 0.0, 0.0], [0.0, 12.028, 0.0], [0.0, 0.0, 12.028]], "sites_fractional": [["O", 0.3334, 0.3513, 0.9265], ["O", 0.6697, 0.3383, 0.9118], ["O", 0.4737, 0.6195, 0.9578], ["O", 0.3865, 0.7791, 0.1552], ["Si", 0.4445, 0.6287, 0.4573], ["O", 0.6695, 0.1914, 0.5016], ["O", 0.5779, 0.9885, 0.9782], ["Si", 0.67, 0.8696, 0.3526], ["Si", 0.7269, 0.415, 0.0032], ["Si", 0.6404, 0.8874, 0.6103], ["O", 0.0068, 0.0489, 0.8037], ["Al", 0.8077, 0.8177, 0.7792], ["Si", 0.1458, 0.8855, 0.3854], ["O", 0.2262, 0.2714, 0.0732], ["Si", 0.6743, 0.8951, 0.9823], ["O", 0.1855, 0.5104, 0.2842], ["Si", 0.9347, 0.3201, 0.4285], ["Si", 0.9915, 0.4114, 0.0428], ["Si", 0.9997, 0.1891, 0.5641], ["Si", 0.8326, 0.6599, 0.3135], ["O", 0.9768, 0.4404, 0.4671], ["O", 0.7594, 0.9029, 0.8804], ["O", 0.0081, 0.2906, 0.1071], ["O", 0.7188, 0.7989, 0.6693], ["Si", 0.1856, 0.8359, 0.6271], ["Si", 0.9966, 0.5702, 0.4966], ["O", 0.4607, 0.3187, 0.1109], ["O", 0.7335, 0.5749, 0.3134], ["O", 0.4206, 0.6756, 0.3329], ["O", 0.204, 0.1562, 0.8116], ["O", 0.1745, 0.9443, 0.8744], ["Al", 0.1648, 0.1399, 0.3597], ["O", 0.0462, 0.2235, 0.4326], ["O", 0.5749, 0.5957, 0.4626], ["O", 0.0936, 0.1134, 0.9998], ["O", 0.0265, 0.8288, 0.3491], ["Si", 0.3838, 0.6537, 0.8652], ["Si", 0.4589, 0.0503, 0.9632], ["O", 0.4242, 0.7261, 0.5445], ["O", 0.4743, 0.2859, 0.4598], ["O", 0.795, 0.7967, 0.3491], ["O", 0.4786, 0.3782, 0.772], ["O", 0.1877, 0.816, 0.4941], ["O", 0.5776, 0.8174, 0.2733], ["O", 0.484, 0.095, 0.5482], ["Si", 0.9208, 0.8345, 0.2714], ["O", 0.0305, 0.5127, 0.1288], ["O", 0.7384, 0.9246, 0.0973], ["O", 0.0807, 0.4084, 0.9429], ["O", 0.3229, 0.5408, 0.8238], ["O", 0.7083, 0.9879, 0.3046], ["O", 0.1272, 0.0122, 0.4129], ["Si", 0.3558, 0.4103, 0.8056], ["Si", 0.1216, 0.0684, 0.8764], ["O", 0.3842, 0.0958, 0.0644], ["O", 0.6711, 0.4029, 0.4494], ["Si", 0.6306, 0.5091, 0.3769], ["O", 0.1277, 0.9547, 0.6479], ["O", 0.2323, 0.8649, 0.2852], ["O", 0.2513, 0.3625, 0.7323], ["O", 0.9044, 0.954, 0.2199], ["Al", 0.229, 0.5393, 0.4132], ["Si", 0.1563, 0.5592, 0.1621], ["O", 0.8625, 0.4235, 0.005], ["Al", 0.2151, 0.4004, 0.9958], ["O", 0.6318, 0.8612, 0.4774], ["O", 0.9476, 0.6295, 0.6082], ["O", 0.1698, 0.6951, 0.1681], ["O", 0.3059, 0.8407, 0.6811], ["O", 0.8908, 0.2661, 0.5455], ["O", 0.6288, 0.2576, 0.2958], ["O", 0.9551, 0.0666, 0.5919], ["O", 0.3151, 0.1997, 0.6174], ["O", 0.6809, 0.0141, 0.6226], ["Si", 0.7817, 0.0088, 0.1905], ["Si", 0.2187, 0.2358, 0.7023], ["Si", 0.39, 0.185, 0.505], ["Si", 0.4855, 0.7284, 0.2286], ["O", 0.0961, 0.2321, 0.644], ["O", 0.2957, 0.7494, 0.9039], ["Al", 0.3778, 0.2397, 0.0287], ["Si", 0.0035, 0.984, 0.686], ["O", 0.2301, 0.8808, 0.0637], ["Al", 0.5612, 0.3549, 0.1963], ["O", 0.5462, 0.4661, 0.2853], ["Si", 0.5885, 0.6424, 0.0222], ["O", 0.356, 0.5305, 0.4732], ["O", 0.1283, 0.1471, 0.2223], ["O", 0.8975, 0.7159, 0.2067], ["Al", 0.5665, 0.2738, 0.8275], ["Si", 0.6073, 0.1259, 0.6037], ["O", 0.4789, 0.1761, 0.9063], ["Si", 0.2533, 0.8015, 0.1682], ["O", 0.3863, 0.9504, 0.9048], ["O", 0.9321, 0.8657, 0.6864], ["O", 0.6074, 0.1969, 0.7138], ["O", 0.5584, 0.6456, 0.1537], ["O", 0.6339, 0.7654, 0.9881], ["O", 0.6765, 0.542, 0.0042], ["O", 0.5169, 0.8838, 0.6619], ["Si", 0.4268, 0.7868, 0.663], ["O", 0.9012, 0.7071, 0.8048], ["O", 0.7912, 0.1367, 0.1652], ["O", 0.2441, 0.5167, 0.0724], ["Si", 0.9794, 0.7238, 0.6994], ["Si", 0.1124, 0.2015, 0.1031], ["Al", 0.7651, 0.2626, 0.2259], ["O", 0.9263, 0.6295, 0.3993], ["O", 0.2995, 0.1661, 0.4081], ["O", 0.8641, 0.3118, 0.3188], ["Si", 0.6068, 0.284, 0.4302], ["O", 0.1271, 0.5876, 0.497], ["O", 0.7007, 0.3605, 0.1307], ["O", 0.4541, 0.701, 0.7607], ["O", 0.1116, 0.7426, 0.693], ["Si", 0.2757, 0.8801, 0.9364]]}, "structure_after_r2scan": {"lattice_angstrom": [[11.859, -0.087, -0.061], [-0.087, 11.987, -0.152], [-0.061, -0.152, 12.162]], "sites_fractional": [["O", 0.3349, 0.3545, 0.927], ["O", 0.6667, 0.3327, 0.9159], ["O", 0.4686, 0.6193, 0.956], ["O", 0.3899, 0.7855, 0.1587], ["Si", 0.4483, 0.6324, 0.4564], ["O", 0.6724, 0.1954, 0.5011], ["O", 0.5791, 0.9858, 0.963], ["Si", 0.6777, 0.8662, 0.3614], ["Si", 0.723, 0.412, 0.0083], ["Si", 0.6455, 0.8896, 0.6156], ["O", 0.0017, 0.051, 0.7986], ["Al", 0.8132, 0.8173, 0.7889], ["Si", 0.1476, 0.89, 0.3821], ["O", 0.2274, 0.2688, 0.0694], ["Si", 0.6734, 0.8927, 0.9856], ["O", 0.1843, 0.5172, 0.2865], ["Si", 0.9332, 0.3193, 0.4322], ["Si", 0.991, 0.411, 0.0445], ["Si", 0.9977, 0.1838, 0.5598], ["Si", 0.8393, 0.6562, 0.3089], ["O", 0.9755, 0.4404, 0.4724], ["O", 0.7732, 0.8979, 0.898], ["O", 0.0077, 0.291, 0.1072], ["O", 0.7172, 0.804, 0.6836], ["Si", 0.1859, 0.8402, 0.6214], ["Si", 0.9989, 0.572, 0.4929], ["O", 0.4603, 0.3197, 0.1094], ["O", 0.7377, 0.5709, 0.3117], ["O", 0.4187, 0.6782, 0.3343], ["O", 0.2045, 0.15, 0.812], ["O", 0.1638, 0.9393, 0.8755], ["Al", 0.1628, 0.142, 0.3568], ["O", 0.0445, 0.2231, 0.4316], ["O", 0.5814, 0.6046, 0.4597], ["O", 0.0887, 0.1123, 0.9975], ["O", 0.029, 0.8301, 0.3412], ["Si", 0.3809, 0.6551, 0.862], ["Si", 0.4588, 0.0485, 0.9567], ["O", 0.4268, 0.7274, 0.5471], ["O", 0.4744, 0.288, 0.4681], ["O", 0.8026, 0.7935, 0.3487], ["O", 0.4784, 0.3772, 0.7725], ["O", 0.1893, 0.8214, 0.4889], ["O", 0.5819, 0.8148, 0.2823], ["O", 0.4868, 0.092, 0.5409], ["Si", 0.9216, 0.8331, 0.2644], ["O", 0.0299, 0.5146, 0.1302], ["O", 0.7167, 0.9248, 0.1091], ["O", 0.0807, 0.407, 0.9463], ["O", 0.3211, 0.5403, 0.8173], ["O", 0.7167, 0.9861, 0.3174], ["O", 0.124, 0.0163, 0.4116], ["Si", 0.3545, 0.409, 0.8062], ["Si", 0.1168, 0.0661, 0.875], ["O", 0.3903, 0.0955, 0.0609], ["O", 0.6718, 0.4077, 0.4519], ["Si", 0.633, 0.5113, 0.3778], ["O", 0.1272, 0.9587, 0.6448], ["O", 0.2358, 0.875, 0.2831], ["O", 0.2494, 0.3551, 0.734], ["O", 0.9026, 0.9503, 0.2116], ["Al", 0.2319, 0.5423, 0.4143], ["Si", 0.1575, 0.5623, 0.1649], ["O", 0.86, 0.4223, 0.008], ["Al", 0.2169, 0.3998, 0.9992], ["O", 0.644, 0.8536, 0.4852], ["O", 0.9407, 0.6368, 0.5963], ["O", 0.1714, 0.6988, 0.169], ["O", 0.3064, 0.8462, 0.6787], ["O", 0.8902, 0.2639, 0.5462], ["O", 0.6242, 0.26, 0.2988], ["O", 0.9493, 0.0613, 0.5848], ["O", 0.318, 0.1907, 0.6201], ["O", 0.6874, 0.0178, 0.6197], ["Si", 0.7768, 0.0066, 0.1977], ["Si", 0.2197, 0.2267, 0.703], ["Si", 0.3905, 0.1831, 0.5066], ["Si", 0.4858, 0.7297, 0.2321], ["O", 0.0969, 0.2209, 0.642], ["O", 0.2889, 0.7471, 0.9016], ["Al", 0.3788, 0.2383, 0.0244], ["Si", 0.0007, 0.9855, 0.6809], ["O", 0.2301, 0.8815, 0.0629], ["Al", 0.5582, 0.3558, 0.1997], ["O", 0.543, 0.4675, 0.2891], ["Si", 0.5843, 0.6408, 0.0238], ["O", 0.3618, 0.5299, 0.4707], ["O", 0.1279, 0.149, 0.2198], ["O", 0.8957, 0.7129, 0.2003], ["Al", 0.5642, 0.2718, 0.8254], ["Si", 0.6106, 0.1269, 0.5995], ["O", 0.4747, 0.1739, 0.9002], ["Si", 0.2552, 0.8071, 0.1682], ["O", 0.3795, 0.9491, 0.9007], ["O", 0.9306, 0.8655, 0.6853], ["O", 0.6068, 0.1972, 0.7107], ["O", 0.5549, 0.6459, 0.1538], ["O", 0.632, 0.7621, 0.9878], ["O", 0.671, 0.5382, 0.0084], ["O", 0.5192, 0.8898, 0.663], ["Si", 0.428, 0.791, 0.6646], ["O", 0.9073, 0.706, 0.8007], ["O", 0.7862, 0.1342, 0.1717], ["O", 0.2468, 0.5158, 0.0788], ["Si", 0.9782, 0.7262, 0.6925], ["Si", 0.1113, 0.201, 0.1016], ["Al", 0.7614, 0.2624, 0.2293], ["O", 0.9404, 0.6245, 0.3861], ["O", 0.2983, 0.169, 0.4091], ["O", 0.8617, 0.3119, 0.3227], ["Si", 0.6067, 0.287, 0.4334], ["O", 0.1318, 0.5875, 0.5016], ["O", 0.6991, 0.3593, 0.1347], ["O", 0.4527, 0.7077, 0.7627], ["O", 0.112, 0.7451, 0.6835], ["Si", 0.2686, 0.8782, 0.9351]]}, "run_times": ["r²SCAN and HSE06 on the channel in our DFT code, 2 runs (3 to 12 atoms): 22 to 28 s each on 16 vCPUs (AMD EPYC, Intel Xeon).", "melt, quench and vibrations of the glass with PET-MAD, 6 runs (116 atoms): 2,184 to 2,346 s each on 4 vCPUs (AMD EPYC).", "r²SCAN relaxation of the glass in our DFT code, 6 runs (116 atoms): 107 to 225 s each on 16 vCPUs (AMD EPYC, Intel Xeon).", "levels of the glass in our DFT code, once with HSE06 and twice with dielectric-dependent PBE0, 6 runs (116 atoms): 189 to 423 s each on 16 vCPUs (AMD EPYC).", "melt and quench of the film with PET-MAD, 16 runs (128 atoms): 1,757 to 4,243 s each on 4 vCPUs (AMD EPYC).", "relaxation of the sheet on the film with PET-MAD and D3, 16 runs (164 atoms): 246 to 964 s each on 4 vCPUs (AMD EPYC, Intel Xeon).", "r²SCAN+rVV10 relaxation of the stack in our DFT code, 16 runs (164 atoms): 51 to 255 s each on 16 vCPUs (AMD EPYC, Intel Xeon)."]}